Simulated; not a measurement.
{"formula": "Tl6MnCl8", "space_group": "Fm-3m", "property": "magnetic ground state among collinear orders", "method": {"name": "r²SCAN+U+rVV10 (U = 1.7 eV on Mn)", "program": "dft", "known_error": "On oxides and halides with a U in our tests, it told rightly whether a magnet has a net moment or is an antiferromagnet in 158 of 184, missed measured ordered moments by 0.3 μB on average, and gave an order to 10 of 11 that really have none. Its competing phases and elements may have used any of our builds. Put on one zero, their energies agreed within 0.13 meV per atom in nine of ten, but about one magnetic run in fifty ended in another state."}, "notes": ["The moments are spins alone, and a site's is that within a sphere whose radius is about 0.4 of its atom's shortest bond.", "The values with spin–orbit coupling rest on a further run, with no atom moved and the spins started along c. All the others leave it out.", "In our tests on five chlorides and bromides, the gap in r²SCAN with a U was up to 1.5 eV too narrow.", "With spin–orbit coupling a gap in r²SCAN+U+rVV10 is usually too narrow, so it needn't be nearer the real one than the gap without."], "caution": "Some of these results are doubtful; see the notes after them.", "values": {"magnetic_order": "ferromagnetic", "kind_of_order_is_decided_in_this_method": false, "net_moment_μB_per_formula_unit": 5.0, "magnetisation_T": 0.12, "site_moments_μB": {"Mn": 4.53}, "with_spin_orbit": {"sizes_of_spin_moments_μB": {"Mn": 4.53}, "net_spin_moment_μB_per_formula_unit": 5.0}, "without_it_on_the_same_k_points": {"sizes_of_spin_moments_μB": {"Mn": 4.53}, "net_spin_moment_μB_per_formula_unit": 5.0}, "list_of_orders": [{"order": "spins opposed in 2/3 of the Mn–Mn pairs at 8.88 Å", "energy_meV_per_magnetic_atom": -0.3}, {"order": "spins opposed in half of the Mn–Mn pairs at 8.88 Å", "energy_meV_per_magnetic_atom": -0.2}, {"order": "parallel spins", "energy_meV_per_magnetic_atom": 0}]}, "structure": {"cell": {"a": 12.555}, "sites": [["Tl", "24d", 0, 0.25, 0.25], ["Mn", "4a", 0, 0, 0], ["Cl", "8c", 0.25, 0.25, 0.25], ["Cl", "24e", 0.2053, 0, 0]], "relaxed_in": "r²SCAN+U+rVV10 (U = 1.7 eV on Mn)", "starting_structure": "a calculated one, made by putting other elements into a structure from the Materials Project or the Crystallography Open Database and relaxing it with the learned potential PET-OMat"}, "ground_state": {"method": "r²SCAN+U+rVV10", "program": "dft", "energy_above_hull_meV_per_atom": 55}, "notes_on_the_results": {"notes": ["By their coarse meshes of k-points, the list's energies can be several meV off.", "The magnetic order is undecided, since the lowest states are too close to rank with confidence. One of them has opposed spins and no net moment, and the values are for another. The spins lie 8.9 Å or more apart and hardly couple, so they would be paramagnetic at all but the lowest temperatures.", "No state is clearly lower than this one, of those found from three collinear starts. The list's distances and energies, per Mn, are from rougher runs with fewer k-points, on the structure relaxed from parallel spins. With the full k-points, and relaxed only where that promised a gain, the best other state lies 0.3 meV per Mn lower. That is so slight that parallel spins are shown by convention. The gap depends on the order: in r²SCAN+U+rVV10 and on the same k-points, another state, with opposed spins and no net moment, has a gap that is 0.07 eV wider."]}}